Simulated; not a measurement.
{"formula": "BaTl2Sb", "space_group": "P4mm", "property": "orbital make-up of the electronic states", "method": {"name": "r²SCAN+rVV10, with Löwdin's projections of the states", "program": "our DFT code", "known_error": "In our tests on 61 crystals, our DFT code and VASP agreed within 0.05 eV on a centre and 1 point on a share nine times in ten, but another choice of orbitals often changes a share by 10 to 60% of itself, and typically moves a centre by 0.1 eV, or by 0.3 for an early metal's d and 0.7 for a metal's p."}, "notes": ["Our DFT code projects the states on free atoms' orbitals, made orthogonal by Löwdin's method, and our own script averages over energy, so counts and shares are approximate.", "A shell's centre is the mean energy of the middle 80% of its filled states, over all its element's atoms, and its marks are the means around their 10% and 90% points. Its count includes its share of the bonds, so a formally empty shell has one too.", "Energies are from the Fermi level, and states are counted down to −17 eV. A shell may have gaps between its marks, so its centre is a mean and needn't be a level. Weight in a distant band can pull a mark far out, and the centre too.", "Densities of states are of both spins, and are converged to about 5%, except beside narrow peaks and in dips. Those at the Fermi level are averaged over about 0.1 eV, so beside a steep edge they take in its tail.", "The rest of the states lies in shells that aren't named, such as most elements' outer s, or in no orbital, as between the atoms. Most metals' empty p shells aren't projected on, so their neighbours' counts and shares take in part of that weight.", "The empty d shell of Ba is projected on for the shares, and not for the counts.", "The d shell of Ba is wide enough to take in part of the neighbours' states, so its weight at the Fermi level can be too high.", "These states are calculated without spin–orbit coupling, which would split Ba 5p, Sb 5p and Tl 6p."], "structure": {"cell": {"a": 4.725, "c": 6.129}, "sites": [["Ba", "1a", 0, 0, 0], ["Tl", "2c", 0.5, 0, 0.4632], ["Sb", "1b", 0.5, 0.5, 0.8177]], "relaxed_in": "r²SCAN+rVV10", "starting_structure": "a calculated one from the Alexandria database"}, "values": {"filled_shells": {"Ba 5p": {"electrons_per_atom": 6.0, "centre_eV": -14.21, "lower_mark_eV": -14.3, "upper_mark_eV": -13.7}, "Tl 6s": {"electrons_per_atom": 1.6, "centre_eV": -6.14, "lower_mark_eV": -8.7, "upper_mark_eV": -2.4}, "Tl 6p": {"electrons_per_atom": 1.7, "centre_eV": null, "lower_mark_eV": null, "upper_mark_eV": -0.8}, "Sb 5s": {"electrons_per_atom": 1.7, "centre_eV": -8.92, "lower_mark_eV": -10.6, "upper_mark_eV": -6.4}, "Sb 5p": {"electrons_per_atom": 4.0, "centre_eV": -2.11, "lower_mark_eV": -5.4, "upper_mark_eV": -1.2}}, "states_at_the_fermi_level_per_eV_per_atom": 0.25, "mean_states_per_eV_per_atom_in_ranges_from_the_fermi_level": {"−1.5 to 0 eV": 0.32, "−0.3 to 0 eV": 0.2, "0 to 0.3 eV": 0.42, "0 to 1.5 eV": 0.54}, "shares_at_the_fermi_level_percent": {"Tl 6p": 49, "Ba 5d": 30, "Sb 5p": 12, "Tl 6s": 5, "the rest": 3}, "states_at_the_fermi_level_per_eV_per_atom_of_its_element": {"Ba 5d": 0.31, "Tl 6s": 0.026, "Tl 6p": 0.25, "Sb 5s": 0.005, "Sb 5p": 0.12}}, "ground_state": {"method": "r²SCAN+rVV10", "program": "our DFT code", "energy_above_hull_meV_per_atom": 0, "magnetic_order": "none"}, "notes_on_the_results": {"notes": ["Part of Tl 6p lies far down, among the s bands, which pull its lower mark down to −9.6 eV, and can pull its centre too, which comes out at −3.24 eV, so neither is given as a value.", "Within 1.5 eV of the Fermi level the density of states, per eV and atom and averaged over about 0.1 eV, is highest (0.93) at +1.00 eV. Within 1.5 eV of the Fermi level it is lowest (0.14) at −0.55 eV.", "The remaining notes are on the crystal's structure and ground state.", "Spin–orbit coupling takes the ground state's density of states at the Fermi level from 0.25 to 0.35 per eV per atom."]}, "run_times": {"this_property": ["Our DFT code, r²SCAN+rVV10 single point with density of states, 2 runs (4 atoms, 384 k-points, 2,156-point k-mesh for the density of states): 68 to 69 s each on 4 vCPUs (Intel Xeon).", "Of these, the runs added for the analysis of the shells (methods run: r²SCAN+rVV10) used 4.6 vCPU-minutes.", "Of these, the runs added for the analysis of the Fermi level (methods run: r²SCAN+rVV10) used 4.5 vCPU-minutes.", "A calculation may also rest on runs that weren't added for it."]}}